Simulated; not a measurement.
{"formula": "CaPbIn2O6", "space_group": "R3", "property": "band gap", "method": {"name": "HSE06, without phonons or spin–orbit coupling, but for the values that name the coupling", "program": "dft", "known_error": "In our tests on 31 oxides and halides of Zn, Cd, Ga, In, Ge, Sn or Sb, HSE06's gap was nearly always narrower than the measured one, by 0.55 eV on average."}, "notes": ["HSE06's band edges were sought on its k-mesh, at points where the ground state's bands lie at or near their edges, and where its own levels pointed to a narrower gap. So a place that symmetry doesn't fix is usually taken from those bands, and is only rough.", "The change that spin–orbit coupling makes to the gap is from HSE06 made self-consistent with it.", "Coordinates of k are in the reciprocal axes of the conventional cell."], "structure": {"cell": {"a": 5.619, "c": 14.823}, "sites": [["Ca", "3a", 0, 0, 0], ["Pb", "3a", 0, 0, 0.4906], ["In", "3a", 0, 0, 0.2805], ["In", "3a", 0, 0, 0.7816], ["O", "9b", 0.0072, 0.3084, 0.8823], ["O", "9b", 0.0299, 0.7295, 0.3861]], "relaxed_in": "r²SCAN", "starting_structure": "a calculated one from the Alexandria database"}, "values": {"band_gap_eV": 2.4, "gap_type": "indirect", "valence_top_at": "near k = (0.25, 0.25, 0)", "conduction_bottom_at": "Γ", "least_direct_gap_eV": 2.49, "least_direct_gap_at": "Γ", "band_gap_with_spin_orbit_eV": 2.41, "least_direct_gap_with_spin_orbit_eV": 2.5}, "ground_state": {"method": "r²SCAN", "program": "dft", "energy_above_hull_meV_per_atom": 25, "band_gap_eV": 1.52, "band_gap_with_spin_orbit_eV": 1.53, "magnetic_order": "none"}, "run_times": {"this_property": ["HSE06 single point with band energies, 2 runs (10 atoms): 9 s (4×4×4 k-mesh, bands at 1 k-point) and 29 s (3×3×3 k-mesh, bands at 2 k-points) on 16 vCPUs.", "HSE06+SOC single point with band energies (10 atoms, 3×3×3 k-mesh, bands at 2 k-points): 42 s on 16 vCPUs (AMD EPYC).", "Together these used 21 vCPU-minutes."]}}